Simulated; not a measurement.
{"subject": "A step of wet etching: the Si–O bond of Si(OH)₃–OH, attacked in water by HF with H₃PO₄, with 3 further water molecules", "context": "The molecule can be a dissolved product of etching. The etchant is met in hot phosphoric acid with a fluoride. Clusters and etchants are crossed systematically, so this needn't be a workable etch, and one step's rate isn't a film's etch rate.", "cluster_smiles": "O[Si:1](O)(O)[OH:2]", "etchant_smiles": "[FH:3].OP(O)(O)=O", "numbered_atoms": "1 is the centre, 2 leaves it, and 3 or an atom like it attacks. Protons on N, O, S and halogens are free to move, so the names are of the starting forms.", "total_charge": 0, "method": {"search": "A learned potential (OrbMol-v2), with a correction for the solvent that we fitted to DFT, searched at random for the complexes, intermediates and saddles, with protons passing directly or by way of the other molecules. It kept only paths on which the named etchant breaks the named bond, though a water may bind the centre too, and which leave the cluster's other bonds whole. So an attack by another of the molecules, on another bond or on a capping group may be faster. Most of that search ran on a quicker network that we taught to copy the potential, which then refined the lowest. All structures are closed shells, so no path by way of radicals, or of the solid's own electrons and holes, was searched.", "structures_and_vibrations": "B3LYP-D4 in PySCF, in a C-PCM continuum of water with SMD's radii (but at least 2 Å for metals), then converged the lowest candidates, followed each saddle downhill to both its ends by relaxations in short steps, and gave the vibrations, by differences of its forces. Its basis is def2-SVP on H to F, and def2-TZVP on heavier atoms without the main groups' f functions, with diffuse functions on N, chalcogens and halogens. Every structure, vibration and energy here is from DFT or beyond. ", "energies": "Final energies are single points by PySCF, in the def2-TZVPD basis with density fitting, in SMD's continuum of water at 25 °C, with SMD18's radii for Br and I and at least 2 Å for each metal. Elements past Kr have def2's scalar-relativistic core potentials, and there is no other relativity, no spin–orbit coupling and no counterpoise correction. The second continuum is C-PCM, with 1.2 times the van der Waals radii (1.32 Å for H, and at least 2.4 Å for metals) and no surface tensions. The values in a vacuum are on the same structures. There most ions with two or more negative charges don't bind their last electrons, which only the basis holds in. CCSD(T) is a composite estimate of its basis limit in a vacuum, with ωB97M-V's solvation energy added: Hartree–Fock in quadruple zeta, MP2's correlation extrapolated from triple and quadruple zeta (both by PySCF), and Psi4's DLPNO-CCSD(T) less its local MP2 in triple zeta, with its normal cut-offs, but for a tight one on pairs and looser ones on triples. The bases are jun-cc-pV(n+d)Z for H, B to F and Al to Cl, cc-pwCVnZ for the d block, and aug-cc-pwCVnZ less its highest diffuse shell for the heavier p block, with core potentials from Cu on. The d block's outer cores and the heavier p block's d shells are correlated, and other cores are frozen. On 14 small reactions of ours, the local approximation was 0.014 eV (0.6% of their mean size) from canonical CCSD(T) on average, and at most 0.04 eV (3%), and bound every complex a little too weakly.", "charges_and_bond_orders": "Charges, Wiberg's bond orders (both in intrinsic atomic orbitals) and frontier levels are ωB97M-V's in SMD. Atoms are numbered by their lines in that point's own structure, and angles are in degrees.", "free_energies": "A free energy adds to each method's energy the zero-point and thermal terms of a rigid rotor and harmonic oscillator, with Grimme's free-rotor entropy for soft modes, at 1 mol/L. Each state is the lowest arrangement that was found for it, with no symmetry number or entropy of conformers, so values are for one bond. Changes of conformer and of hydrogen bonds, the moves of protons away from an intermediate's centre or within the reactants' and products' complexes, and a metal's uptake of water are all taken to be fast.", "barriers_and_rates": "The barrier is the largest rise in free energy along the path, from the separate reactants, their complex, or any intermediate that is reached before that rise's top. B3LYP-D4, with estimated thermal terms, judges which minima off the path are so reached. But where such a minimum seemed deep enough to raise the barrier, and its way in lay within about 30 kJ/mol of that top, ωB97M-V at 25 °C settles it for all methods. Every method's barrier is along the path that is lowest by ωB97M-V, which needn't be its own lowest. Rates are Eyring's, with no tunnelling or recrossing. The continuum is that of pure water at 25 °C at every temperature, which is a rough stand-in for a hot or concentrated bath, and its own entropy is counted in the energy. Bringing molecules together costs a gas's entropy here, so a barrier from the separate reactants probably grows too fast with temperature, by roughly 15 kJ/mol in 100 K, and these rates give no reliable activation energy."}, "known_errors": "These calculations missed their check against measurements, in every method. On 31 measured rates of molecules in water, ωB97M-V's barriers are 13 kJ/mol (17%) off on average, which is over a hundredfold in rate. It orders 49 of 53 clearly different pairs of molecules' rates rightly, but its differences are about as far off as the measured ones are large. Against 19 etch rates of Si, Ge and their compounds, each taken as one site's barrier, it's 27 kJ/mol (30%) off, and orders only 16 of 21 clear pairs rightly, so it doesn't predict selectivities. Its 22 activation energies are 30 kJ/mol (51%) too low on average. No molecule tested an oxidation, fluoride's attack on Si, or any bond of Si or Ge but Si–O, and nothing tested HfO₂, ZrO₂, a low-k film or any III–V compound but AlN. For Si–O bonds, ωB97M-V's barriers are 13 kJ/mol (19%) too high on average for four methylsiloxanes with H₃O⁺ and OH⁻, but 30 (30%) too low against six etch rates of silica. In our own tests, three new searches in place of the one, with an earlier and less thorough way of following them up, moved 102 barriers by 4 kJ/mol (6%) on average, 13 of them by over 10, and by at most 26. Converging and vibrating the structures again in a triple-zeta basis on every atom moved 21 smaller cases' barriers by 1.2 kJ/mol (1.4%) on average, and by at most 4. The forces leave out the grid's response. Adding it, on a finer grid, moved 34 structures' free energies by 0.3 kJ/mol on average (0.4% of a typical barrier), and by at most 3.", "separate_reactants": {"about": "The zero of every level is the cluster alone at 1 mol/L, and the etchant together with its waters at 1 mol/L, each in the continuum. That leaves out the coming together of HF and H₃PO₄ from a dilute bath, whose free energy is +3 kJ/mol by ωB97M-V at 1 mol/L, from three waters round each.", "cluster": {"centre": "Si2", "centre's_charge": 1.97, "centre's_neighbours": [{"atoms": "Si2–O5", "group": "OH, which leaves", "length_ang": 1.635, "bond_order": 0.75, "charge": -0.92, "hydrogen_bonds_accepted": 0}, {"atoms": "Si2–O1", "group": "OH", "length_ang": 1.635, "bond_order": 0.75, "charge": -0.92, "hydrogen_bonds_accepted": 0, "angle_from_the_leaving_atom": 114}, {"atoms": "Si2–O3", "group": "OH", "length_ang": 1.635, "bond_order": 0.75, "charge": -0.92, "hydrogen_bonds_accepted": 0, "angle_from_the_leaving_atom": 101}, {"atoms": "Si2–O4", "group": "OH", "length_ang": 1.635, "bond_order": 0.75, "charge": -0.92, "hydrogen_bonds_accepted": 0, "angle_from_the_leaving_atom": 114}], "highest_filled_eV": -11.397, "lowest_empty_eV": 0.559}, "etchant_with_its_waters": {"molecules": "H₃PO₄ + HF + 3 H₂O", "highest_filled_eV": -11.449}}, "mechanism": "associative: the centre takes a new group, and the bond breaks afterwards", "lowest_path_found": [{"point": "the reactants' complex", "molecules": "SiH₄O₄ + H₃PO₄ + HF + 3 H₂O", "free_energy_at_25_C_kJ_per_mol": {"ωB97M-V": 24.6, "PBE0-D3(BJ)": 13.6, "r²SCAN-D4": 11.6, "LC-ωPBE-D3(BJ)": 22.1, "ωB97M-V in C-PCM": 23.7}, "energy_without_thermal_terms_by_ωB97M-V_kJ_per_mol": -36.2, "centre": "Si2", "centre's_charge": 1.96, "centre's_neighbours": [{"atoms": "Si2–O5", "group": "OH, which leaves", "length_ang": 1.618, "bond_order": 0.79, "charge": -0.94, "hydrogen_bonds_accepted": 0}, {"atoms": "Si2–O1", "group": "OH", "length_ang": 1.633, "bond_order": 0.76, "charge": -0.91, "hydrogen_bonds_accepted": 0, "angle_from_the_leaving_atom": 110}, {"atoms": "Si2–O3", "group": "OH", "length_ang": 1.648, "bond_order": 0.71, "charge": -0.89, "hydrogen_bonds_accepted": 1, "angle_from_the_leaving_atom": 108}, {"atoms": "Si2–O4", "group": "OH", "length_ang": 1.637, "bond_order": 0.72, "charge": -0.89, "hydrogen_bonds_accepted": 1, "angle_from_the_leaving_atom": 113}]}, {"point": "saddle 1", "what": "Between the two ends of its descents, Si2–F6 forms and H19 moves from F6 to O12.", "unstable_mode_per_cm": "189i", "that_mode_mostly_changes": ["Si2–F6"], "free_energy_at_25_C_kJ_per_mol": {"ωB97M-V": 57.2, "PBE0-D3(BJ)": 58.3, "r²SCAN-D4": 48.5, "LC-ωPBE-D3(BJ)": 59.7, "ωB97M-V in C-PCM": 64.8}, "energy_without_thermal_terms_by_ωB97M-V_kJ_per_mol": -14.8, "centre": "Si2", "centre's_charge": 1.92, "centre's_neighbours": [{"atoms": "Si2–O5", "group": "OH, which leaves", "length_ang": 1.642, "bond_order": 0.74, "charge": -0.91, "hydrogen_bonds_accepted": 0}, {"atoms": "Si2–O1", "group": "OH", "length_ang": 1.644, "bond_order": 0.75, "charge": -0.91, "hydrogen_bonds_accepted": 0, "angle_from_the_leaving_atom": 119}, {"atoms": "Si2–O3", "group": "OH", "length_ang": 1.677, "bond_order": 0.65, "charge": -0.9, "hydrogen_bonds_accepted": 1, "angle_from_the_leaving_atom": 95}, {"atoms": "Si2–O4", "group": "OH", "length_ang": 1.671, "bond_order": 0.67, "charge": -0.86, "hydrogen_bonds_accepted": 1, "angle_from_the_leaving_atom": 120}, {"atoms": "Si2–F6", "group": "F", "length_ang": 2.218, "bond_order": 0.21, "charge": -0.66, "hydrogen_bonds_accepted": 1, "angle_from_the_leaving_atom": 82}], "other_changing_bonds": [{"atoms": "F6–H19", "length_ang": 1.383, "bond_order": 0.23}, {"atoms": "O12–H19", "length_ang": 1.055, "bond_order": 0.6}]}, {"point": "intermediate 1", "what": "an adduct", "molecules": "SiH₄O₄F⁻ + H₃PO₄ + H₃O⁺ + 2 H₂O", "free_energy_at_25_C_kJ_per_mol": {"ωB97M-V": 34.1, "PBE0-D3(BJ)": 28.6, "r²SCAN-D4": 22.1, "LC-ωPBE-D3(BJ)": 32.8, "ωB97M-V in C-PCM": 34.1}, "energy_without_thermal_terms_by_ωB97M-V_kJ_per_mol": -39.4, "centre": "Si2", "centre's_charge": 1.93, "centre's_neighbours": [{"atoms": "Si2–O5", "group": "OH, which leaves", "length_ang": 1.687, "bond_order": 0.66, "charge": -0.88, "hydrogen_bonds_accepted": 1}, {"atoms": "Si2–O1", "group": "OH", "length_ang": 1.698, "bond_order": 0.64, "charge": -0.86, "hydrogen_bonds_accepted": 1, "angle_from_the_leaving_atom": 119}, {"atoms": "Si2–O3", "group": "OH", "length_ang": 1.757, "bond_order": 0.52, "charge": -0.84, "hydrogen_bonds_accepted": 1, "angle_from_the_leaving_atom": 88}, {"atoms": "Si2–O4", "group": "OH", "length_ang": 1.673, "bond_order": 0.71, "charge": -0.92, "hydrogen_bonds_accepted": 0, "angle_from_the_leaving_atom": 122}, {"atoms": "Si2–F6", "group": "F", "length_ang": 1.739, "bond_order": 0.48, "charge": -0.66, "hydrogen_bonds_accepted": 0, "angle_from_the_leaving_atom": 90}]}, {"point": "saddle 2", "what": "Between the two ends of its descents, H22 moves from O10 to O3.", "unstable_mode_per_cm": "514i", "that_mode_mostly_changes": ["O3–H22", "O10–H22"], "free_energy_at_25_C_kJ_per_mol": {"ωB97M-V": 30.8, "PBE0-D3(BJ)": 24.3, "r²SCAN-D4": 16.9, "LC-ωPBE-D3(BJ)": 28.8, "ωB97M-V in C-PCM": 31.5}, "energy_without_thermal_terms_by_ωB97M-V_kJ_per_mol": -37.2, "note": "By ωB97M-V, with the thermal terms, it lies under a neighbouring minimum, and so is no barrier from that side.", "centre": "Si2", "centre's_charge": 1.93, "centre's_neighbours": [{"atoms": "Si2–O5", "group": "OH, which leaves", "length_ang": 1.682, "bond_order": 0.67, "charge": -0.88, "hydrogen_bonds_accepted": 1}, {"atoms": "Si2–O1", "group": "OH", "length_ang": 1.692, "bond_order": 0.65, "charge": -0.86, "hydrogen_bonds_accepted": 1, "angle_from_the_leaving_atom": 119}, {"atoms": "Si2–O3", "group": "OH", "length_ang": 1.784, "bond_order": 0.49, "charge": -0.79, "hydrogen_bonds_accepted": 1, "angle_from_the_leaving_atom": 88}, {"atoms": "Si2–O4", "group": "OH", "length_ang": 1.669, "bond_order": 0.72, "charge": -0.92, "hydrogen_bonds_accepted": 0, "angle_from_the_leaving_atom": 122}, {"atoms": "Si2–F6", "group": "F", "length_ang": 1.726, "bond_order": 0.5, "charge": -0.65, "hydrogen_bonds_accepted": 0, "angle_from_the_leaving_atom": 91}], "other_changing_bonds": [{"atoms": "O3–H22", "length_ang": 1.218, "bond_order": 0.39}, {"atoms": "O10–H22", "length_ang": 1.183, "bond_order": 0.44}]}, {"point": "intermediate 2", "what": "an adduct", "molecules": "SiH₅O₄F + H₃PO₄ + 3 H₂O", "free_energy_at_25_C_kJ_per_mol": {"ωB97M-V": 15.5, "PBE0-D3(BJ)": 16.7, "r²SCAN-D4": 10.4, "LC-ωPBE-D3(BJ)": 17.9, "ωB97M-V in C-PCM": 15.0}, "energy_without_thermal_terms_by_ωB97M-V_kJ_per_mol": -56.6, "note": "It's the same molecule as intermediate 3, but for its conformer and any protons away from the centre, with a like group named as the one that leaves. So no saddle need be crossed between them.", "centre": "Si2", "centre's_charge": 1.93, "centre's_neighbours": [{"atoms": "Si2–O5", "group": "OH, which leaves", "length_ang": 1.674, "bond_order": 0.68, "charge": -0.88, "hydrogen_bonds_accepted": 1}, {"atoms": "Si2–O1", "group": "OH", "length_ang": 1.662, "bond_order": 0.72, "charge": -0.92, "hydrogen_bonds_accepted": 0, "angle_from_the_leaving_atom": 120}, {"atoms": "Si2–O3", "group": "OH₂", "length_ang": 1.856, "bond_order": 0.41, "charge": -0.72, "hydrogen_bonds_accepted": 0, "angle_from_the_leaving_atom": 89}, {"atoms": "Si2–O4", "group": "OH", "length_ang": 1.676, "bond_order": 0.68, "charge": -0.89, "hydrogen_bonds_accepted": 1, "angle_from_the_leaving_atom": 117}, {"atoms": "Si2–F6", "group": "F", "length_ang": 1.707, "bond_order": 0.51, "charge": -0.65, "hydrogen_bonds_accepted": 0, "angle_from_the_leaving_atom": 93}]}, {"point": "intermediate 3", "what": "an adduct", "molecules": "SiH₅O₄F + H₃PO₄ + 3 H₂O", "free_energy_at_25_C_kJ_per_mol": {"PBE0-D3(BJ)": 21.2, "r²SCAN-D4": 14.8, "LC-ωPBE-D3(BJ)": 22.9, "ωB97M-V in C-PCM": 19.3}, "energy_without_thermal_terms_by_ωB97M-V_kJ_per_mol": -56.1, "note": "It's the same molecule as intermediate 2, but for its conformer and any protons away from the centre, with a like group named as the one that leaves. So no saddle need be crossed between them.", "centre": "Si2", "centre's_charge": 1.93, "centre's_neighbours": [{"atoms": "Si2–O5", "group": "OH₂, which leaves", "length_ang": 1.872, "bond_order": 0.41, "charge": -0.73, "hydrogen_bonds_accepted": 0}, {"atoms": "Si2–O1", "group": "OH", "length_ang": 1.66, "bond_order": 0.73, "charge": -0.92, "hydrogen_bonds_accepted": 0, "angle_from_the_leaving_atom": 86}, {"atoms": "Si2–O3", "group": "OH", "length_ang": 1.678, "bond_order": 0.68, "charge": -0.88, "hydrogen_bonds_accepted": 1, "angle_from_the_leaving_atom": 88}, {"atoms": "Si2–O4", "group": "OH", "length_ang": 1.675, "bond_order": 0.68, "charge": -0.89, "hydrogen_bonds_accepted": 1, "angle_from_the_leaving_atom": 89}, {"atoms": "Si2–F6", "group": "F", "length_ang": 1.694, "bond_order": 0.52, "charge": -0.64, "hydrogen_bonds_accepted": 0, "angle_from_the_leaving_atom": 179}]}, {"point": "saddle 3", "what": "Between the two ends of its descents, Si2–O5 breaks.", "unstable_mode_per_cm": "157i", "that_mode_mostly_changes": ["Si2–O5"], "free_energy_at_25_C_kJ_per_mol": {"ωB97M-V": 25.5, "PBE0-D3(BJ)": 29.5, "r²SCAN-D4": 22.7, "LC-ωPBE-D3(BJ)": 32.8, "ωB97M-V in C-PCM": 22.8}, "energy_without_thermal_terms_by_ωB97M-V_kJ_per_mol": -46.6, "centre": "Si2", "centre's_charge": 1.96, "centre's_neighbours": [{"atoms": "Si2–O5", "group": "OH₂, which leaves", "length_ang": 2.281, "bond_order": 0.22, "charge": -0.75, "hydrogen_bonds_accepted": 0}, {"atoms": "Si2–O1", "group": "OH", "length_ang": 1.64, "bond_order": 0.76, "charge": -0.91, "hydrogen_bonds_accepted": 0, "angle_from_the_leaving_atom": 82}, {"atoms": "Si2–O3", "group": "OH", "length_ang": 1.658, "bond_order": 0.7, "charge": -0.88, "hydrogen_bonds_accepted": 1, "angle_from_the_leaving_atom": 82}, {"atoms": "Si2–O4", "group": "OH", "length_ang": 1.639, "bond_order": 0.74, "charge": -0.9, "hydrogen_bonds_accepted": 1, "angle_from_the_leaving_atom": 84}, {"atoms": "Si2–F6", "group": "F", "length_ang": 1.644, "bond_order": 0.57, "charge": -0.62, "hydrogen_bonds_accepted": 0, "angle_from_the_leaving_atom": 178}]}, {"point": "the products' complex", "molecules": "SiH₃O₃F + H₃PO₄ + 4 H₂O", "free_energy_at_25_C_kJ_per_mol": {"ωB97M-V": -1.1, "PBE0-D3(BJ)": -6.4, "r²SCAN-D4": -9.8, "LC-ωPBE-D3(BJ)": 4.0, "ωB97M-V in C-PCM": -3.6}, "energy_without_thermal_terms_by_ωB97M-V_kJ_per_mol": -73.8, "centre": "Si2", "centre's_charge": 2.0, "centre's_neighbours": [{"atoms": "Si2–O5", "group": "OH₂, which leaves", "length_ang": 3.552, "bond_order": 0, "charge": -0.75, "hydrogen_bonds_accepted": 2}, {"atoms": "Si2–O1", "group": "OH", "length_ang": 1.619, "bond_order": 0.79, "charge": -0.93, "hydrogen_bonds_accepted": 0}, {"atoms": "Si2–O3", "group": "OH", "length_ang": 1.625, "bond_order": 0.77, "charge": -0.92, "hydrogen_bonds_accepted": 1}, {"atoms": "Si2–O4", "group": "OH", "length_ang": 1.632, "bond_order": 0.75, "charge": -0.91, "hydrogen_bonds_accepted": 1}, {"atoms": "Si2–F6", "group": "F", "length_ang": 1.605, "bond_order": 0.63, "charge": -0.59, "hydrogen_bonds_accepted": 0}]}], "barrier": {"at_25_C_kJ_per_mol": {"ωB97M-V": 57.2, "PBE0-D3(BJ)": 58.3, "r²SCAN-D4": 48.5, "LC-ωPBE-D3(BJ)": 59.7, "ωB97M-V in C-PCM": 64.8}, "range_over_the_methods_kJ_per_mol": 16.3, "that_range_as_percent_of_ωB97M-V's_barrier": 28, "by_ωB97M-V_it_runs": "from the separate reactants to saddle 1", "its_parts_by_ωB97M-V_kJ_per_mol": {"energy_in_a_vacuum": -79.6, "the_continuum": 64.7, "zero_point_energy": 14.1, "thermal_enthalpy": -4.2, "minus_T_times_entropy": 62.2}, "the_same_rise_by_the_structures'_B3LYP-D4_kJ_per_mol": 56.8}, "rates": [{"celsius": 25, "barrier_by_ωB97M-V_kJ_per_mol": 57.2, "log10_of_the_rate_per_second_with_1_mol_per_L_of_etchant_with_its_parts_together": {"ωB97M-V": 2.8, "PBE0-D3(BJ)": 2.6, "r²SCAN-D4": 4.3, "LC-ωPBE-D3(BJ)": 2.3, "ωB97M-V in C-PCM": 1.4}}, {"celsius": 80, "barrier_by_ωB97M-V_kJ_per_mol": 68.9, "log10_of_the_rate_per_second_with_1_mol_per_L_of_etchant_with_its_parts_together": {"ωB97M-V": 2.7, "PBE0-D3(BJ)": 2.5, "r²SCAN-D4": 4.0, "LC-ωPBE-D3(BJ)": 2.3, "ωB97M-V in C-PCM": 1.5}}, {"celsius": 160, "barrier_by_ωB97M-V_kJ_per_mol": 86.0, "log10_of_the_rate_per_second_with_1_mol_per_L_of_etchant_with_its_parts_together": {"ωB97M-V": 2.6, "PBE0-D3(BJ)": 2.5, "r²SCAN-D4": 3.6, "LC-ωPBE-D3(BJ)": 2.3, "ωB97M-V in C-PCM": 1.7}}], "net_reaction": {"about": "That bond's reaction with the neutral reagent, between separate molecules in the continuum with no explicit water, each at 1 mol/L but for water, which is pure. Against eight measured equilibria, ωB97M-V's net reactions are 28 kJ/mol (109%) too favourable for the four in which HF replaces a borate's OH, and 6 (47%) off on average for the rest. Against the NBS tables (Wagman et al., J. Phys. Chem. Ref. Data 11, Suppl. 2, 1982), ωB97M-V in SMD hydrates a lone HF 14 kJ/mol (43%) too weakly, and a water 4 kJ/mol (16%) too strongly, which by itself makes the side with HF too high.", "smiles": "F + O[Si](O)(O)O >> O + O[Si](O)(O)F", "free_energy_at_25_C_kJ_per_mol": {"ωB97M-V": -34.2, "PBE0-D3(BJ)": -32.8, "r²SCAN-D4": -36.2, "LC-ωPBE-D3(BJ)": -33.0, "CCSD(T)": -35.1, "ωB97M-V in C-PCM": -31.8}, "energy_without_thermal_terms_by_ωB97M-V_kJ_per_mol": -40.0}, "other_saddles_or_held_points": {"about": "These are the structures' own B3LYP-D4 energies, with no thermal terms, above the reactants' complex. None is on the paths above.", "list": [{"between": ["the reactants' complex", "intermediate 2"], "is_a_saddle": true, "energy_kJ_per_mol": 56.1, "changing_bonds_ang": ["Si–F 2.23", "O–H 1.54", "O–H 1.37", "O–H 1.46", "O–H 1.05", "O–H 1.09", "O–H 1.03"]}]}, "starts_in_the_search": 9152, "series": ["Si–OH, with OH or OSiH₃ on the centre, in which what changes is the number of OSiH₃ groups on the centre", "Si–OH, with OH or F on the centre, in which what changes is the number of F groups on the centre", "Si(OH)₃ bound to a precursor's leftover group, in which what changes is the group that leaves", "Si–OH, with OH or CH₃ on the centre, in which what changes is the number of CH₃ groups on the centre", "Si(OH)₃–OH with each etchant"], "structures_ang": {"the separate cluster": ["O -0.570 -1.533 0.011", "Si 0.000 -0.001 0.001", "O -1.111 1.107 -0.460", "O 1.263 -0.134 -1.029", "O 0.416 0.558 1.480", "H -1.345 -1.737 0.555", "H -1.536 1.007 -1.324", "H 1.793 0.654 -1.218", "H 1.091 0.079 1.984"], "the reactants' complex": ["O 1.154 3.585 -1.040", "Si 0.316 2.225 -0.702", "O -1.043 2.561 0.170", "O 1.271 1.294 0.247", "O -0.141 1.492 -2.071", "F 3.197 -0.034 -0.801", "O -1.265 -1.434 0.625", "P -0.145 -1.623 1.708", "O -0.823 -2.078 3.066", "O 0.364 -0.213 2.146", "O 0.882 -2.576 1.213", "O 1.984 -2.017 -1.144", "O -0.423 -1.179 -2.022", "O -2.825 0.551 0.786", "H 0.789 4.233 -1.661", "H -0.970 3.158 0.931", "H 2.067 0.833 -0.153", "H -0.285 0.509 -2.091", "H 2.625 -1.010 -0.978", "H -1.920 -0.637 0.748", "H -1.104 -3.009 3.092", "H 0.721 0.381 1.405", "H 1.635 -2.290 -0.246", "H 1.161 -1.757 -1.638", "H -0.854 -1.372 -1.160", "H -0.956 -1.620 -2.702", "H -2.244 1.326 0.593", "H -3.168 0.700 1.681"], "saddle 1": ["O 1.337 3.273 -1.301", "Si 0.519 2.011 -0.637", "O -0.795 2.772 0.075", "O 1.213 1.382 0.747", "O -0.391 1.056 -1.615", "F 2.174 0.829 -1.522", "O -1.282 -1.318 0.585", "P -0.195 -1.555 1.686", "O -0.790 -2.514 2.791", "O 0.030 -0.192 2.429", "O 1.033 -2.184 1.133", "O 1.841 -1.570 -1.257", "O -0.563 -2.052 -2.085", "O -2.646 0.816 0.663", "H 2.155 3.019 -1.754", "H -0.609 3.394 0.792", "H 2.070 0.953 0.587", "H 0.095 0.449 -2.189", "H 2.018 -0.537 -1.368", "H -1.853 -0.449 0.649", "H -1.638 -2.238 3.184", "H 0.471 0.503 1.837", "H 1.633 -1.765 -0.283", "H 0.954 -1.780 -1.714", "H -0.970 -1.866 -1.213", "H -0.740 -2.990 -2.259", "H -2.039 1.582 0.501", "H -3.032 0.971 1.539"], "intermediate 1": ["O 0.572 -2.027 1.208", "Si 0.135 -0.795 2.293", "O -1.342 -0.510 1.384", "O -0.748 -1.205 3.653", "O 0.589 0.794 1.958", "F 1.626 -1.042 3.152", "O -0.625 1.893 -2.130", "P -1.825 0.981 -1.688", "O -3.061 1.556 -2.492", "O -2.077 1.226 -0.179", "O -1.673 -0.457 -2.060", "O 1.369 1.700 -0.485", "O 0.330 -1.875 -1.337", "O 2.370 -0.431 -1.875", "H 1.409 -2.467 1.420", "H -1.953 -1.259 1.342", "H -0.199 -1.474 4.404", "H 1.395 1.050 2.430", "H 2.122 0.403 -1.406", "H 0.169 1.870 -1.494", "H -3.252 2.502 -2.359", "H -1.732 0.466 0.509", "H 1.877 2.506 -0.308", "H 1.044 1.376 0.397", "H -0.491 -1.321 -1.598", "H 0.369 -1.945 -0.314", "H 2.443 -0.192 -2.813", "H 1.157 -1.324 -1.611"], "saddle 2": ["O 0.638 -1.945 1.144", "Si 0.233 -0.738 2.259", "O -1.308 -0.486 1.396", "O -0.617 -1.174 3.627", "O 0.612 0.862 1.907", "F 1.744 -0.952 3.065", "O -0.745 1.953 -2.154", "P -1.896 1.014 -1.636", "O -3.128 1.689 -2.384", "O -2.063 1.210 -0.125", "O -1.730 -0.420 -2.049", "O 1.322 1.800 -0.569", "O 0.305 -1.790 -1.405", "O 2.256 -0.274 -2.075", "H 1.487 -2.380 1.318", "H -1.902 -1.249 1.345", "H -0.053 -1.442 4.367", "H 1.418 1.158 2.356", "H 2.066 0.519 -1.514", "H 0.071 1.954 -1.555", "H -3.952 1.174 -2.340", "H -1.666 0.375 0.612", "H 1.819 2.615 -0.401", "H 1.024 1.469 0.317", "H -0.540 -1.245 -1.638", "H 0.377 -1.864 -0.390", "H 3.116 -0.610 -1.775", "H 1.112 -1.224 -1.702"], "intermediate 2": ["O -1.802 0.330 -2.728", "Si -1.843 0.171 -1.074", "O -0.159 -0.589 -1.248", "O -2.301 -1.258 -0.328", "O -1.169 1.357 -0.104", "F -3.411 0.832 -0.949", "O 2.373 0.812 1.643", "P 1.635 -0.527 1.935", "O 2.579 -1.284 2.963", "O 0.378 -0.193 2.796", "O 1.325 -1.342 0.724", "O 1.413 2.176 -0.249", "O 1.685 0.740 -2.650", "O -1.650 -1.663 2.327", "H -2.583 0.761 -3.102", "H 0.489 -0.113 -1.839", "H -3.255 -1.309 -0.169", "H -1.800 2.018 0.219", "H -1.835 -1.575 1.360", "H 0.449 1.954 -0.186", "H 3.439 -1.564 2.604", "H 0.366 -0.876 -0.431", "H 1.997 1.378 0.847", "H 1.680 1.778 -1.105", "H 1.410 1.167 -3.477", "H -0.437 -0.804 2.631", "H -1.447 -2.601 2.466", "H 2.476 0.225 -2.876"], "intermediate 3": ["O 1.246 0.243 -3.177", "Si 1.472 0.320 -1.534", "O 0.605 1.426 -0.618", "O 2.382 -0.823 -0.715", "O 0.003 -0.835 -1.413", "F 2.815 1.346 -1.639", "O -2.170 0.156 1.948", "P -0.914 -0.751 2.164", "O -1.277 -1.597 3.456", "O 0.232 0.179 2.656", "O -0.562 -1.605 0.995", "O -2.037 1.590 -0.195", "O 2.636 -0.294 1.978", "O -2.245 0.024 -2.451", "H 1.863 0.788 -3.686", "H 1.079 2.252 -0.440", "H 1.994 -1.708 -0.648", "H -2.322 2.511 -0.095", "H -2.956 -0.635 -2.420", "H -2.153 0.741 1.110", "H -1.967 -2.271 3.326", "H -1.055 1.614 -0.360", "H -0.849 -0.553 -1.875", "H -0.249 -1.117 -0.476", "H 3.010 -1.076 2.414", "H 2.639 -0.502 1.012", "H -2.423 0.639 -1.703", "H 1.201 -0.061 2.387"], "saddle 3": ["O 1.509 -0.056 -3.239", "Si 1.562 0.190 -1.619", "O 0.759 1.499 -0.994", "O 1.810 -1.075 -0.609", "O -0.551 -0.656 -1.758", "F 3.090 0.795 -1.585", "O -2.018 -0.184 1.819", "P -0.785 -1.133 1.953", "O -1.234 -2.203 3.031", "O 0.351 -0.250 2.554", "O -0.405 -1.866 0.712", "O -1.621 1.838 0.275", "O 2.787 -0.690 1.923", "O -2.660 1.031 -2.165", "H 0.709 -0.490 -3.569", "H 1.323 2.263 -0.795", "H 1.029 -1.478 -0.155", "H -1.623 2.702 0.715", "H -2.485 1.509 -1.325", "H -1.874 0.641 1.230", "H -1.487 -1.845 3.900", "H -0.723 1.735 -0.133", "H -0.798 -1.092 -0.915", "H -1.289 -0.027 -1.969", "H 3.165 -1.507 2.286", "H 2.667 -0.858 0.959", "H -2.537 1.692 -2.863", "H 1.330 -0.486 2.338"], "the products' complex": ["O -0.462 1.050 -2.937", "Si 0.568 1.445 -1.753", "O -0.242 2.166 -0.542", "O 1.491 0.203 -1.237", "O -2.004 -0.987 -2.048", "F 1.604 2.487 -2.399", "O -0.678 -3.381 1.585", "P -0.200 -1.940 1.132", "O 1.124 -1.848 1.953", "O -1.211 -0.911 1.716", "O -0.017 -1.812 -0.348", "O -2.483 0.621 0.165", "O 2.574 0.205 1.306", "O 0.836 2.289 1.861", "H -1.092 0.306 -2.747", "H 0.186 2.256 0.364", "H 0.986 -0.606 -0.942", "H -1.814 1.302 -0.074", "H 1.553 1.616 1.807", "H -1.561 -3.638 1.267", "H 1.727 -1.058 1.734", "H -2.581 0.088 -0.655", "H -2.462 -1.639 -2.599", "H -1.354 -1.484 -1.495", "H 3.533 0.161 1.444", "H 2.428 0.265 0.333", "H 1.285 3.128 2.048", "H -1.732 -0.286 1.059"]}, "run_times": ["search by a learned potential (OrbMol-v2) plus a model of solvation (28 atoms): 1,149 s on 32 vCPUs (AMD EPYC).", "convergence of saddles, with the descents to their ends, by B3LYP-D4 in C-PCM water, in PySCF, 4 runs (28 atoms): 388 to 746 s each on 16 vCPUs (AMD EPYC).", "relaxation of the lowest candidates by B3LYP-D4 in C-PCM water, in PySCF, 6 runs (28 atoms): 105 to 529 s each on 16 vCPUs (AMD EPYC, Intel Xeon).", "vibrations by B3LYP-D4 in C-PCM water, in PySCF, 8 runs (28 atoms): 491 to 798 s each on 32 vCPUs (AMD EPYC, Intel Xeon).", "def2-TZVPD single points in PySCF, in four functionals in SMD water, and in ωB97M-V also in C-PCM and a vacuum, 9 runs (28 atoms): 583 to 863 s each on 8 vCPUs (AMD EPYC, Intel Xeon).", "search by a learned potential (OrbMol-v2) plus a model of solvation, 4 runs (2 to 9 atoms): 10 to 208 s each on 4 vCPUs (AMD EPYC).", "relaxation of the lowest candidates by B3LYP-D4 in C-PCM water, in PySCF, 4 runs (2 to 9 atoms): 12 to 61 s each on 4 vCPUs (AMD EPYC).", "vibrations by B3LYP-D4 in C-PCM water, in PySCF, 4 runs (2 to 9 atoms): 7 to 67 s each on 4 vCPUs (AMD EPYC).", "search by a learned potential (OrbMol-v2) plus a model of solvation, 2 runs (19 atoms): 234 to 689 s each on 16 vCPUs (AMD EPYC, Intel Xeon).", "relaxation of the lowest candidates by B3LYP-D4 in C-PCM water, in PySCF, 2 runs (19 atoms): 194 to 320 s each on 8 vCPUs (AMD EPYC, Intel Xeon).", "vibrations by B3LYP-D4 in C-PCM water, in PySCF, 2 runs (19 atoms): 299 to 307 s each on 16 vCPUs (AMD EPYC, Intel Xeon).", "def2-TZVPD single points in PySCF, in four functionals in SMD water, and in ωB97M-V also in C-PCM and a vacuum, 6 runs (2 to 19 atoms): 11 to 429 s each on 4 vCPUs (AMD EPYC, Intel Xeon)."]}